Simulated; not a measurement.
{"formula": "Gd3FeO6", "space_group": "Cmc2_1", "property": "dielectric response", "method": {"name": "r²SCAN+U (U = 2.5 eV on Fe) finite displacements for the vibrations and the Born charges, by forces and Berry phases, and HSE06 perturbation theory for the electronic permittivity, at 0 K, in its magnetic order and averaged over that order's domains", "program": "dft", "known_error": "In our tests of this method on magnetic insulators in which HSE06 gave a value, most of them with a U, the electronic permittivity was typically 5% from the measured one (12 crystals, whose mean errors reached 10%), and the static one typically 7% (15, many measured at room temperature, whose mean errors reached 21%)."}, "notes": ["The indices and the reflectance, at normal incidence, hold well below the gap and above the vibrations, and the polarisability is by Clausius and Mossotti's relation. A single permittivity is a mean over directions, and the single index and the reflectance follow from the mean electronic permittivity. The principal indices are listed lowest first, and the birefringence is their spread.", "Tensors have x along a and y in the plane of a and b, and a Born tensor is that of the atom at its site's listed position, with a row for each direction of the field. An element's sites are numbered in the structure's order.", "The listed frequencies are harmonic, at Γ and transverse, with each degenerate set given once. Stability away from Γ wasn't calculated.", "The static permittivity is for a cell that keeps its shape, so it leaves out any part from a piezoelectric strain.", "The remaining notes are on the crystal's structure and ground state.", "In our tests on oxides, the gap in r²SCAN with a U missed measured ones by 0.5 eV on average, and was about as often too wide as too narrow.", "r²SCAN+U can choose the wrong magnetic order, or give one to a crystal that really has none."], "caution": "Some of these results are doubtful; see the notes after them.", "values": {"static_permittivity": 14.9, "electronic_permittivity": 4.08, "ionic_permittivity": 10.8, "refractive_index": 2.02, "principal_refractive_indices": [2.005, 2.006, 2.052], "birefringence": 0.047, "reflectance_below_the_gap": 0.114, "electronic_polarisability_Å3_per_formula_unit": 16.8, "static_permittivity_tensor": [[15.2, 0, 0], [0, 14.4, 0], [0, 0, 15.0]], "electronic_permittivity_tensor": [[4.02, 0, 0], [0, 4.02, 0], [0, 0, 4.21]], "born_charges_e": [{"site": "Gd1", "mean": 3.86, "tensor": [[3.64, 0, 0], [0, 3.9, -0.21], [0, -0.09, 4.04]]}, {"site": "Gd2", "mean": 3.97, "tensor": [[4.11, 0.38, 0.31], [0.23, 3.87, -0.05], [0.07, -0.08, 3.92]]}, {"site": "Fe", "mean": 2.69, "tensor": [[2.34, 0, 0], [0, 2.48, -0.07], [0, 0.06, 3.23]]}, {"site": "O1", "mean": -2.47, "tensor": [[-2.02, 0, 0], [0, -2.2, -0.06], [0, -0.08, -3.2]]}, {"site": "O2", "mean": -2.25, "tensor": [[-2.11, 0, 0], [0, -2.62, 0.02], [0, 0.01, -2.02]]}, {"site": "O3", "mean": -2.3, "tensor": [[-2.36, 0.42, -0.08], [0.48, -2.4, -0.17], [0, -0.15, -2.16]]}, {"site": "O4", "mean": -2.57, "tensor": [[-2.68, -0.11, -0.22], [-0.06, -2.26, -0.15], [-0.13, -0.15, -2.79]]}], "infrared_active_frequencies_cm-1": [96, 106, 110, 112, 123, 125, 132, 160, 163, 171, 177, 183, 190, 209, 218, 235, 240, 241, 291, 293, 301, 316, 330, 331, 337, 338, 340, 350, 389, 394, 397, 413, 429, 480, 506, 525, 540, 543, 548, 564, 581, 611, 629, 656], "permittivity_that_each_adds": [0.04, 0.06, 0.19, 0.03, 0.04, 0.0, 0.0, 0.01, 1.07, 1.1, 0.18, 0.13, 0.82, 0.17, 0.05, 0.09, 0.0, 0.04, 0.39, 1.73, 1.69, 0.02, 0.36, 0.29, 0.04, 0.82, 0.01, 0.23, 0.0, 0.42, 0.1, 0.02, 0.04, 0.0, 0.02, 0.0, 0.16, 0.02, 0.09, 0.19, 0.14, 0.0, 0.0, 0.0], "other_optical_frequencies_cm-1": [74, 112, 128, 140, 168, 231, 280, 331, 355, 372, 388, 534, 593], "highest_polar_longitudinal_frequency_cm-1": 671}, "structure": {"cell": {"a": 8.974, "b": 11.26, "c": 5.505}, "sites": [["Gd", "4a", 0, 0.1031, 0], ["Gd", "8b", 0.1927, 0.3943, 0.0451], ["Fe", "4a", 0, 0.3081, 0.5762], ["O", "4a", 0, 0.284, 0.2372], ["O", "4a", 0, 0.4605, 0.7251], ["O", "8b", 0.1571, 0.2372, 0.7536], ["O", "8b", 0.1603, 0.0152, 0.2734]], "relaxed_in": "r²SCAN+U (U = 2.5 eV on Fe)", "starting_structure": "a calculated one from the Materials Project"}, "ground_state": {"method": "r²SCAN+U", "program": "dft", "energy_above_hull_meV_per_atom": 9, "magnetic_order": "ferrimagnetic", "kind_of_order_is_decided_in_this_method": false}, "notes_on_the_results": {"notes": ["Those differ slightly, which adds to the error of any difference between the runs, and can by itself fail a check.", "Perturbation theory here doesn't take r²SCAN with spin, so the electronic permittivity is HSE06's, on the same structure. The field's k-mesh was a little too coarse. So HSE06's response is corrected by half of the change that PBEsol+U shows from that mesh to a converged one, since HSE06's electronic permittivity changed by about that share in our tests. Uncorrected, the mean electronic permittivity is 4.01.", "Of the 10.8 that the ions add to the mean permittivity, 1.73 comes from the vibration at 293 cm⁻¹ (kinetic energy 81% O and 12% Fe), 1.69 from that at 301 cm⁻¹ (83% O and 11% Fe) and 1.10 from that at 171 cm⁻¹ (66% O, 18% Gd and 16% Fe). The lowest vibration that adds 0.1 or more is at 110 cm⁻¹ (95% Gd), and adds 0.19. The polar vibrations' mean frequency, weighted by what each adds and taken over inverse squares, is 230 cm⁻¹.", "The lowest optical vibration's kinetic energy is 85% Gd, and the highest one's 95% O.", "For comparison, the crystal was relaxed again and calculated wholly in PBEsol, with a U of 3.5 eV on Fe. Its volume there is 2.3% smaller. Its gap on the k-mesh is then 2.56 eV. That gives a mean electronic permittivity of 5.05 and a static one of 16.4, with the lowest vibration at 73 cm⁻¹. That relaxation, and any run in PBEsol with phonons or Berry phases, count in this record's times, but not in its values.", "The remaining notes are on the crystal's structure and ground state.", "The magnetic order is undecided, since the lowest states are too close to rank with confidence.", "The gap depends on the order: in r²SCAN+U and on the same k-points, another state, with opposed spins and no net moment, has a gap that is 0.09 eV wider."]}, "run_times": {"this_property": ["r²SCAN+U finite-difference Γ-point phonons with their ground state (20 atoms, 30 k-points, spin-polarised): 18 min on 16 vCPUs (Intel Xeon).", "r²SCAN+U single point with Berry-phase polarisation, 69 runs (20 atoms, 4×4×4 k-mesh, spin-polarised): 24 to 74 s each on 16 vCPUs, summing to 47 min.", "HSE06 single point (20 atoms, 8 k-points, spin-polarised): 38 s on 16 vCPUs (Intel Xeon).", "HSE06 DFPT permittivity and Born charges with their ground state (20 atoms, 8 k-points, spin-polarised): 16 min on 16 vCPUs (Intel Xeon).", "PBEsol+U single point, 2 runs (20 atoms, spin-polarised): 49 s (30 k-points) and 2.3 min (147 k-points) on 4 vCPUs (Intel Xeon).", "PBEsol+U single point (20 atoms, 147 k-points, spin-polarised): 28 s on 16 vCPUs (Intel Xeon).", "PBEsol+U single point with band energies, 3 runs (20 atoms, 147 k-points, spin-polarised): from 37 s (bands at 17 k-points) to 82 s (bands at 79 k-points) on 16 vCPUs (Intel Xeon), summing to 2.7 min.", "PBEsol+U DFPT permittivity and Born charges with their ground state (20 atoms, 8 k-points, spin-polarised): 1.8 min on 16 vCPUs (Intel Xeon).", "PBEsol+U DFPT permittivity and Born charges with their ground state (20 atoms, 54 k-points, further k-points of its own for the field's response, spin-polarised): 2.4 min on 16 vCPUs (Intel Xeon).", "PBEsol+U relaxation (20 atoms, 30 k-points, spin-polarised, 7 steps): 19 s on 16 vCPUs (AMD EPYC).", "PBEsol+U single point with band energies (20 atoms, 147 k-points, bands at 79 k-points, spin-polarised): 39 s on 16 vCPUs (AMD EPYC).", "PBEsol+U single point with band energies, 2 runs (20 atoms, 147 k-points, spin-polarised): 1.8 min (bands at 35 k-points) and 2.6 min (bands at 15 k-points) on 4 vCPUs (Intel Xeon).", "PBEsol+U DFPT Γ-point phonons, permittivity and Born charges with their ground state (20 atoms, 54 k-points, further k-points of its own for the field's response, spin-polarised): 4.8 min on 16 vCPUs (Intel Xeon).", "Together these used 26 vCPU-hours."]}}